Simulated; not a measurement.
{"formula": "C16H10N4", "space_group": "P2_1/c", "property": "electric field gradients and quadrupole couplings", "method": {"name": "r²SCAN+rVV10", "program": "dft", "known_error": "In our tests on 74 crystals, 83 quadrupole couplings of various elements lay typically 10% from the measured ones, and within 25% four times in five, though small ones can be far off."}, "notes": ["The gradients are for atoms at rest. Vzz is the tensor's principal value of largest size. A coupling is the size of eQVzz/h, for the isotope's tabulated quadrupole moment Q (Stone, IAEA, INDC(NDS)-0833, 2021). A site's number counts its element's sites in the structure's order.", "Our tests had no ²H, and no ¹⁴N in a molecule. Where water or a CH₃, NH₃ or NH₄ group turns, a measured coupling is an average, and can be far smaller.", "The remaining notes are on the crystal's structure and ground state.", "In a crystal of molecules, the gap in r²SCAN+rVV10 was typically 35 to 45% narrower than by G₀W₀ in our tests."], "caution": "Some of these results are doubtful; see the notes after them.", "structure": {"cell": {"a": 5.671, "b": 5.318, "c": 19.286, "beta": 106.53}, "sites": [["C", "4e", 0.0191, 0.094, 0.0291], ["C", "4e", 0.0816, 0.0803, 0.6396], ["C", "4e", 0.1368, 0.5959, 0.4247], ["C", "4e", 0.1253, 0.5928, 0.1971], ["C", "4e", 0.2327, 0.0746, 0.5916], ["C", "4e", 0.3098, 0.7323, 0.7059], ["C", "4e", 0.4188, 0.6094, 0.1015], ["C", "4e", 0.4552, 0.7217, 0.6575], ["H", "4e", 0.0126, 0.5845, 0.2339], ["H", "4e", 0.2884, 0.0359, 0.9349], ["H", "4e", 0.3453, 0.6018, 0.7509], ["H", "4e", 0.4033, 0.0786, 0.8346], ["H", "4e", 0.4708, 0.1111, 0.4361], ["N", "4e", 0.1057, 0.7513, 0.3703], ["N", "4e", 0.1994, 0.2419, 0.5368]], "relaxed_in": "r²SCAN+rVV10", "starting_structure": "a measured one from the Crystallography Open Database"}, "values": {"sites": {"C1": {"Vzz_1e21_V_per_m2": 2.73, "asymmetry": 0.29}, "C2": {"Vzz_1e21_V_per_m2": 2.53, "asymmetry": 0.83}, "C3": {"Vzz_1e21_V_per_m2": 3.28, "asymmetry": 0.45}, "C4": {"Vzz_1e21_V_per_m2": 2.95, "asymmetry": 0.28}, "C5": {"Vzz_1e21_V_per_m2": 2.52, "asymmetry": 0.83}, "C6": {"Vzz_1e21_V_per_m2": 3.34, "asymmetry": 0.12}, "C7": {"Vzz_1e21_V_per_m2": 2.98, "asymmetry": 0.29}, "C8": {"Vzz_1e21_V_per_m2": 3.25, "asymmetry": 0.11}, "H1": {"Vzz_1e21_V_per_m2": 2.87, "asymmetry": 0.05, "isotope": "2H", "quadrupole_coupling_size_MHz": 0.198, "highest_NQR_line_MHz": 0.151}, "H2": {"Vzz_1e21_V_per_m2": 2.83, "asymmetry": 0.05, "isotope": "2H", "quadrupole_coupling_size_MHz": 0.196, "highest_NQR_line_MHz": 0.149}, "H3": {"Vzz_1e21_V_per_m2": 2.84, "asymmetry": 0.05, "isotope": "2H", "quadrupole_coupling_size_MHz": 0.196, "highest_NQR_line_MHz": 0.149}, "H4": {"Vzz_1e21_V_per_m2": 2.79, "asymmetry": 0.06, "isotope": "2H", "quadrupole_coupling_size_MHz": 0.193, "highest_NQR_line_MHz": 0.148}, "H5": {"Vzz_1e21_V_per_m2": 2.8, "asymmetry": 0.07, "isotope": "2H", "quadrupole_coupling_size_MHz": 0.193, "highest_NQR_line_MHz": 0.148}, "N1": {"Vzz_1e21_V_per_m2": -10.2, "asymmetry": 0.46, "Vzz_axis": "at 55° to its shortest bond (to C)", "isotope": "14N", "quadrupole_coupling_size_MHz": 5.05, "highest_NQR_line_MHz": 4.36}, "N2": {"Vzz_1e21_V_per_m2": -9.89, "asymmetry": 0.38, "Vzz_axis": "at 57° to its shortest bond (to C)", "isotope": "14N", "quadrupole_coupling_size_MHz": 4.89, "highest_NQR_line_MHz": 4.13}}}, "ground_state": {"method": "r²SCAN+rVV10", "program": "dft", "energy_above_hull_meV_per_atom": 224, "magnetic_order": "none"}, "notes_on_the_results": {"notes": ["By Löwdin's projections, N1's p orbital along the axis of Vzz holds 1.62 electrons, and the two across it 1.12 each on average; N2's p orbital along the axis of Vzz holds 1.62 electrons, and the two across it 1.13 each on average. These counts move charge from anions to cations, so they compare only between sites with like neighbours, and to about 0.03 electron. In our tests such counts followed large changes of a gradient, but not always those of about 10%.", "Where the asymmetry is near 1, Vzz's sign and axis say little."]}, "run_times": {"this_property": ["r²SCAN+rVV10 single point with electric field gradients (60 atoms, 64 k-points): 16 s on 16 vCPUs (Intel Xeon).", "r²SCAN+rVV10 single point (60 atoms, 64 k-points): 35 s on 16 vCPUs (Intel Xeon).", "Together these used 14 vCPU-minutes."]}}